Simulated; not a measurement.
{"formula": "Ca4NiCo3Si8O24", "space_group": "P1", "property": "band gap", "method": {"name": "HSE06, without phonons or spin–orbit coupling", "program": "dft", "known_error": "In our tests on 44 magnetic insulators of 3d metals, HSE06 missed the measured gap, mostly an edge of absorption, by 0.7 eV on average, and was usually too wide."}, "notes": ["Excitations within a partly filled d shell can absorb light far below this gap.", "The remaining notes are on the crystal's structure and ground state.", "r²SCAN+U can choose the wrong magnetic order, or give one to a crystal that really has none."], "values": {"band_gap_eV": 4.75, "gap_type": null, "least_direct_gap_eV": null, "sizes_of_the_largest_moments_within_atomic_spheres_μB": {"Co": 2.64, "Ni": 1.74}}, "structure": {"cell": {"a": 5.258, "b": 6.63, "c": 13.252, "alpha": 90.74, "beta": 101.34, "gamma": 101.54}, "sites": [["Ca", "1a", 0, 0, 0], ["Ca", "1a", 0.2006, 0.4046, 0.7027], ["Ca", "1a", 0.4986, 1.0005, 0.5006], ["Ca", "1a", 0.7019, 0.4032, 0.2016], ["Ni", "1a", 0.3963, 0.7937, 0.8971], ["Co", "1a", 0.3041, 0.6094, 0.3045], ["Co", "1a", 0.8038, 0.6095, 0.8054], ["Co", "1a", 0.8964, 0.7947, 0.3975], ["Si", "1a", 0.0606, 0.5082, 0.0407], ["Si", "1a", 0.1421, 0.8975, 0.6623], ["Si", "1a", 0.235, 0.0814, 0.2536], ["Si", "1a", 0.4662, 0.3218, 0.9485], ["Si", "1a", 0.5582, 0.5078, 0.5413], ["Si", "1a", 0.6418, 0.8955, 0.1602], ["Si", "1a", 0.7327, 0.0819, 0.7548], ["Si", "1a", 0.9654, 0.3222, 0.4485], ["O", "1a", 0.0619, 0.6747, 0.9537], ["O", "1a", 0.0828, 0.5917, 0.1559], ["O", "1a", 0.1176, 0.8137, 0.547], ["O", "1a", 0.1467, 0.7322, 0.7497], ["O", "1a", 0.2331, 0.9086, 0.3372], ["O", "1a", 0.2699, 0.3331, 0.5174], ["O", "1a", 0.2897, 0.3692, 0.0361], ["O", "1a", 0.3347, 0.0909, 0.9069], ["O", "1a", 0.3673, 0.3123, 0.2948], ["O", "1a", 0.4122, 0.0336, 0.1663], ["O", "1a", 0.4294, 0.0732, 0.6855], ["O", "1a", 0.4663, 0.4975, 0.8661], ["O", "1a", 0.5565, 0.6742, 0.4545], ["O", "1a", 0.5827, 0.5902, 0.6568], ["O", "1a", 0.6171, 0.8139, 0.0446], ["O", "1a", 0.644, 0.7295, 0.2472], ["O", "1a", 0.7278, 0.9071, 0.8376], ["O", "1a", 0.7717, 0.334, 0.0167], ["O", "1a", 0.7885, 0.3701, 0.5359], ["O", "1a", 0.8326, 0.0914, 0.4073], ["O", "1a", 0.8673, 0.3122, 0.7966], ["O", "1a", 0.9104, 0.0338, 0.6677], ["O", "1a", 0.9306, 0.0702, 0.1845], ["O", "1a", 0.9674, 0.4956, 0.3652]], "relaxed_in": "r²SCAN+U (U = 2.4 eV on Ni and 2.3 eV on Co)", "starting_structure": "a calculated one from the Materials Project"}, "ground_state": {"method": "r²SCAN+U", "program": "dft", "energy_above_hull_meV_per_atom": 0, "band_gap_eV": 3.66, "magnetic_order": "antiferromagnetic"}, "notes_on_the_results": {"notes": ["Whether the gap is direct is left open, since the calculated cell, of 80 atoms, is nearly 4 copies of a smaller one, whose bands it folds together."]}, "run_times": {"this_property": ["HSE06 single point with band energies (80 atoms, 6 k-points, bands at 7 k-points, spin-polarised): 4.3 min on 32 vCPUs (AMD EPYC)."]}}